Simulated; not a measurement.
{"formula": "Ge8Se7S", "space_group": "P-1", "property": "point defect", "of": {"defect": "S on Se's site", "site": ["Se", "2i", 0.3936, 0.4076, 0.6505]}, "method": {"name": "HSE06 supercell at one k-point, with the atoms relaxed from where r²SCAN+rVV10 left them after a search in PBEsol, and corrected for its size, with r²SCAN+rVV10's changes of energy in a larger supercell of 192 atoms", "program": "VASP 6.6.1, with our DFT code for the band gap and the permittivities, and pydefect 0.10.1 for the correction", "known_error": "This sort of defect wasn't checked systematically, but donors' levels deeper than 0.1 eV were 0.3 eV from measured ones on average, and anion vacancies' 0.5 eV; those tests had no larger supercell and no relaxation in the hybrid."}, "notes": ["An electron that might trap itself beside it wasn't sought. Only the nearest neighbours are listed, so longer bonds may be left out. An element's sites are numbered in the order in which the structure lists them."], "caution": "The crystal's structure or ground state is in some doubt; see the notes after the results.", "structure": {"cell": {"a": 8.805, "b": 8.805, "c": 11.539, "alpha": 73.81, "beta": 73.65, "gamma": 62.17}, "sites": [["Ge", "2i", 0.088, 0.2162, 0.1227], ["Ge", "2i", 0.0898, 0.4721, 0.6256], ["Ge", "2i", 0.1533, 0.0244, 0.8768], ["Ge", "2i", 0.1587, 0.7781, 0.3762], ["Ge", "2i", 0.3332, 0.7267, 0.6297], ["Ge", "2i", 0.3495, 0.4641, 0.1214], ["Ge", "2i", 0.4004, 0.2845, 0.8785], ["Ge", "2i", 0.409, 0.0274, 0.3754], ["Se", "2i", 0.0305, 0.5211, 0.1459], ["Se", "2i", 0.1023, 0.0964, 0.3512], ["Se", "2i", 0.1471, 0.1537, 0.6481], ["Se", "2i", 0.2808, 0.7701, 0.1469], ["Se", "2i", 0.358, 0.3437, 0.3496], ["Se", "2i", 0.3936, 0.4076, 0.6505], ["Se", "2i", 0.4698, 0.9778, 0.8529], ["S", "2i", 0.2156, 0.7361, 0.8467]], "relaxed_in": "r²SCAN+rVV10", "starting_structure": "an ordered model of a disordered alloy, made by putting other elements into a structure from the Materials Project or the Crystallography Open Database and relaxing it with the learned potential PET-OMat"}, "values": {"host_band_gap_eV": 1.43, "stable_charges": [0], "transition_levels": []}, "ground_state": {"method": "r²SCAN+rVV10", "program": "our DFT code", "energy_above_hull_meV_per_atom": 30, "magnetic_order": "none"}, "notes_on_the_results": {"notes": ["Charges from +2 to −2 were calculated, in a supercell of 96 atoms whose images lie 12.4 Å apart. There, at one mean-value k-point, away from Γ, VASP relaxed 86 defect structures with PBEsol, and then, with r²SCAN+rVV10, the best at each charge that the defect held. A relaxation stops, often at its first step in the second functional, once it is predicted to gain under 4 meV more in the first or 8 meV in the second, and that gain is counted. One that runs out of steps may have up to 50 meV left. The size correction (after Kumagai and Oba) uses a static permittivity of 17 to 22 by axis. Each of three sites of Se had its own search through the charges. The numbers here are for the site Se6, on which the defect costs least in r²SCAN+rVV10, to within 0.1 eV, in mid-gap. Of the seven sites that Se has, only three were calculated.", "VASP then relaxed the perfect cell and two of the defect's structures in HSE06, on the same lattice but without dispersion forces. The perfect cell's atoms moved by up to 0.02 Å, which gained 0.04 eV, and the defect's structures were given the same moves beforehand. The valence-band top is the perfect cell's highest level, moved by r²SCAN's step from its k-point to the true top. The gap of 1.43 eV is HSE06's by our DFT code on r²SCAN's structure, plus the 0.02 eV by which relaxing widened it at the cell's k-point.", "With r²SCAN+rVV10, VASP also relaxed the states that are stable or nearly so in a larger supercell, of 192 atoms whose images lie 16.4 Å apart, and corrected them likewise. That changed their energies by 0.00 eV at 0. HSE06 wasn't run in that cell, and its energies at those charges are given the same changes.", "The defect is neutral at every Fermi level, with no level found in the gap. No positive state was found to be stable in the gap. No negative state was found to be stable in the gap.", "Counting from the valence-band top, the study from r²SCAN+rVV10's energies, in HSE06's gap of 1.41 eV on r²SCAN's structure, has no level in the gap.", "At a charge of 0, it has 3 Ge at 2.43 Å, where Se had 3 Ge at 2.55 Å.", "The defect's own relaxation in HSE06 gained 0.03 eV at +2 and 0.00 eV at 0.", "The levels on the other sites are only for information, and are from r²SCAN+rVV10's energies in the first supercell, counted from HSE06's valence-band top. On Se2 it costs as much in mid-gap, and has no level in the gap. On Se1 it costs 0.01 eV more in mid-gap, and has no level in the gap.", "The remaining notes are on the crystal's structure and ground state.", "At its size, the gap in r²SCAN+rVV10 is typically 20 to 40% too narrow, by our tests, and can be under half the real one."]}, "run_times": {"this_property": ["Our DFT code, r²SCAN single point, 2 runs (32 atoms): 56 s (18 k-points) and 95 s (60 k-points) on 4 vCPUs (Intel Xeon).", "Our DFT code, r²SCAN single point with band energies (32 atoms, 18 k-points, bands at 68 k-points): 4 s on one H100 GPU.", "Our DFT code, r²SCAN single point with band energies, 2 runs (32 atoms): 54 s (32 k-points, bands at 4 k-points) and 77 s (18 k-points, bands at 52 k-points) on 4 vCPUs (Intel Xeon 6975P-C).", "Our DFT code, HSE06 single point with band energies (32 atoms, 12 k-points, bands at 9 k-points): 14 min on 32 vCPUs (Intel Xeon).", "Our DFT code, r²SCAN DFPT Γ-point phonons, permittivity and Born charges with their ground state (32 atoms, 48 k-points, 100-point k-mesh for the density and further k-points of its own for the field's response): 9.6 min on 32 vCPUs (AMD EPYC).", "pydefect, finite-size charge corrections, 79 runs: 2 to 4 s each on 4 vCPUs, summing to 3.9 min.", "Its runs, timed or not, include those on the perfect crystal, and the semilocal search for the defect's structures."]}}